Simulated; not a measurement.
{"formula": "AlSiP", "space_group": "R3m", "property": "band gap", "method": {"name": "HSE06, without phonons or spin–orbit coupling, but for the values that name the coupling", "program": "dft", "known_error": "In our tests on 150 semiconductors to which it gave 1 to 4 eV, HSE06 missed the measured gap by 0.3 eV on average, and was up to about 1 eV too narrow in ionic ones."}, "notes": ["HSE06's band edges were sought on its k-mesh, at points where the ground state's bands lie at or near their edges, and where its own levels pointed to a narrower gap. So a place that symmetry doesn't fix is usually taken from those bands, and is only rough.", "Coordinates of k are in the reciprocal axes of the conventional cell."], "values": {"band_gap_eV": 1.75, "gap_type": "indirect", "valence_top_at": "Γ", "conduction_bottom_at": "zone-boundary point k = (0, 0.5, 1)", "least_direct_gap_eV": 2.58, "least_direct_gap_at": "near k = (0, 0, 0.79)", "band_gap_with_spin_orbit_eV": 1.73}, "structure": {"cell": {"a": 3.856, "c": 28.693}, "sites": [["Al", "3a", 0, 0, 0], ["Al", "3a", 0, 0, 0.4445], ["Si", "3a", 0, 0, 0.2194], ["Si", "3a", 0, 0, 0.9133], ["P", "3a", 0, 0, 0.1397], ["P", "3a", 0, 0, 0.3623]], "relaxed_in": "r²SCAN", "starting_structure": "a calculated one from the Alexandria database"}, "ground_state": {"method": "r²SCAN", "program": "dft", "energy_above_hull_meV_per_atom": 61, "band_gap_eV": 1.38, "magnetic_order": "none"}, "notes_on_the_results": {"notes": ["The gap with spin–orbit coupling is HSE06's, less the 0.02 eV that the coupling takes from the gap in r²SCAN on this structure."]}, "run_times": {"this_property": ["HSE06 single point with band energies (6 atoms, 121 k-points, bands at 5 k-points): 20 s on 16 vCPUs (Intel Xeon).", "r²SCAN+SOC single point with band energies (6 atoms, 100 k-points, with a search for the band edges over many further k-points): 8 s on 16 vCPUs (AMD EPYC).", "Together these used 7.5 vCPU-minutes.", "Of these, the runs added for a study of the band edges with spin–orbit coupling (methods run: r²SCAN+SOC) used 2.1 vCPU-minutes.", "A calculation may also rest on runs that weren't added for it."]}}